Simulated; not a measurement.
{"formula": "MgCr4S8", "space_group": "R-3m", "property": "Bader charges", "method": {"name": "r²SCAN, with Bader's analysis of the density", "program": "our DFT code", "known_error": "In our tests on over 100 crystals, our DFT code's and VASP's mean charges of an element differed by 0.01 e in the median, and by about 0.3 e at most, in perchlorates, where our DFT code's match a calculation with all the electrons."}, "notes": ["Sites are numbered by element in the order of the structure's list, and are given only where an element's atoms differ by 0.05 e or more.", "A Bader charge is not an oxidation state: in a salt it's usually smaller, and in an alloy it also counts how the atoms share the space.", "Our own script averages the atoms' charges, and gives any maximum of the density on a bond between two like atoms of a non-metal or metalloid to those atoms.", "Electrons between the atoms, as in an electride, count as an atom's unless the density has a maximum there.", "The remaining notes are on the crystal's structure and ground state.", "Without a U, r²SCAN can turn an insulating sulfide or selenide with moments into a metal, as r²SCAN did GaV₄S₈ in our tests, though most such metals had no gap in HSE06 either.", "r²SCAN can give a metal moments that are too large, or that the real one lacks, and can choose the wrong order."], "caution": "The crystal's structure or ground state is in some doubt; see the notes after the results.", "structure": {"cell": {"a": 6.962, "c": 16.999}, "sites": [["Mg", "3a", 0, 0, 0], ["Cr", "3b", 0, 0, 0.5], ["Cr", "9e", 0.5, 0, 0], ["S", "6c", 0, 0, 0.2574], ["S", "18h", 0.1576, 0.8424, 0.5853]], "relaxed_in": "r²SCAN", "starting_structure": "a calculated one from the Materials Project"}, "values": {"mean_charges_e": {"Mg": 1.71, "Cr": 1.4, "S": -0.92}, "charges_of_unlike_sites_e": {"Cr1": 1.45, "Cr2": 1.39, "S1": -0.73, "S2": -0.98}, "mean_basin_volumes_Å3": {"Mg": 5.4, "Cr": 9.4, "S": 24.3}}, "ground_state": {"method": "r²SCAN", "program": "our DFT code", "energy_above_hull_meV_per_atom": 96, "magnetic_order": "ferromagnetic"}, "notes_on_the_results": {"notes": ["The remaining notes are on the crystal's structure and ground state.", "Another structure of this formula, one from the Materials Project in space group F-43m, lies 15 meV per atom below the crystal."]}, "run_times": {"this_property": ["Our DFT code, r²SCAN single point with Bader charges (13 atoms, 7×7×7 k-mesh, spin-polarised): 27 s on 16 vCPUs (AMD EPYC)."]}}